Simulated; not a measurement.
{"formula": "Rb2TlCaBr5", "space_group": "P4/mmm", "property": "spin–orbit splittings at the band edges", "method": {"name": "r²SCAN with spin–orbit coupling", "program": "dft", "known_error": "In our tests on 11 semiconductors with no atom heavier than tellurium, r²SCAN's split-off energies were typically 5% under the measured ones (in Carrier and Wei, arXiv:cond-mat/0403409), while its gaps are usually too narrow, and its spin splittings have had only one test against measurement (Sakano et al., arXiv:1205.3005)."}, "notes": ["The bands, and so the gap, were made self-consistent with spin–orbit coupling, with no atom moved.", "The crystal has an inversion, which with time reversal keeps every level twofold, so no band's spins are split.", "The remaining notes are on the crystal's structure and ground state.", "Without spin–orbit coupling, the gap in r²SCAN+rVV10 of a halide of Tl or Pb is typically about 10% too narrow.", "With spin–orbit coupling a gap in r²SCAN+rVV10 is usually too narrow, so it needn't be nearer the real one than the gap without."], "structure": {"cell": {"a": 5.436, "c": 12.03}, "sites": [["Rb", "2g", 0, 0, 0.285], ["Tl", "1c", 0.5, 0.5, 0], ["Ca", "1d", 0.5, 0.5, 0.5], ["Br", "1a", 0, 0, 0], ["Br", "2e", 0, 0.5, 0.5], ["Br", "2h", 0.5, 0.5, 0.2615]], "relaxed_in": "r²SCAN+rVV10", "starting_structure": "a calculated one from the Alexandria database"}, "values": {"r²SCAN_gap_without_the_coupling_eV": 3.69, "r²SCAN_gap_with_the_coupling_eV": 3.34, "valence_top_at": "R", "conduction_bottom_at": "R", "valence_spin_splitting_meV": 0, "valence_spin_splitting_coefficient_α_eV_Å": 0, "conduction_spin_splitting_meV": 0, "conduction_spin_splitting_coefficient_α_eV_Å": 0}, "ground_state": {"method": "r²SCAN+rVV10", "program": "dft", "energy_above_hull_meV_per_atom": 89, "magnetic_order": "none"}, "notes_on_the_results": {"notes": ["Without the coupling, the conduction edge at R has three levels within 1.35 eV. With it, the second pair of levels there lies 1.23 eV higher than the first, and the third 1.78 eV higher. The closest fit to one threefold level has a split-off energy of 1.00 eV. That doesn't count as a value, since levels so far apart may be unrelated, and fit by chance.", "Without the coupling, the valence edge isn't a threefold level that lies clear of the other bands, so it gets no split-off energy."]}, "run_times": {"this_property": ["r²SCAN single point, 2 runs (9 atoms): 6 s (32 k-points) and 8 s (100 k-points) on 4 vCPUs (Intel Xeon).", "r²SCAN single point with band energies, 2 runs (9 atoms, 32 k-points): 5 s (bands at 4 k-points) and 21 s (bands at 27 k-points) on 4 vCPUs (Intel Xeon).", "r²SCAN+SOC single point with band energies (9 atoms, 32 k-points, with a search for the band edges over many further k-points): 10 s on 16 vCPUs (Intel Xeon).", "Together these used 5.3 vCPU-minutes."]}}